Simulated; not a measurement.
{"formula": "ZrGeO4", "space_group": "I4_1/a", "property": "relaxed structure and ground state", "method": {"name": "r²SCAN+rVV10", "program": "dft", "in_general": "The crystal is relaxed with density functional theory in a plane-wave PAW code, using r²SCAN+rVV10, with spin. That is r²SCAN, a meta-GGA functional, with the nonlocal rVV10 term for dispersion forces. DFT starts from a learned potential's guess (PET-MAD or PET-OMat) where that lies near the starting structure, and from the starting structure too where the guess goes far. A few collinear magnetic orders are tried wherever a moment survives, and the relaxation keeps the starting symmetry unless such an order lowers it. All this is at 0 K, for perfectly ordered crystals, without zero-point energy, spin–orbit coupling or a Hubbard U."}, "values": {"volume_Å3_per_atom": 10.41, "density_g_per_cm3": 6.06, "formation_energy_eV_per_atom": -2.875, "cohesive_energy_eV_per_atom": 6.45, "band_gap_eV": 4.62, "least_direct_gap_eV": 4.74, "magnetic_order": "none"}, "structure": {"origin_choice": 2, "cell": {"a": 4.864, "c": 10.557}, "sites": [["Zr", "4a", 0, 0.25, 0.125], ["Ge", "4b", 0, 0.25, 0.625], ["O", "16f", 0.1722, 0.0164, 0.293]], "relaxed_in": "r²SCAN+rVV10", "starting_structure": "a measured one from the Crystallography Open Database", "before_relaxation": {"space_group": "I4_1/a", "origin_choice": 2, "cell": {"a": 4.866, "c": 10.55}, "sites": [["Zr", "4a", 0, 0.25, 0.125], ["Ge", "4b", 0, 0.25, 0.625], ["O", "16f", 0.1726, 0.0164, 0.2928]]}}, "measured": ["Measured at an unlisted temperature: a = 4.866 Å and c = 10.550 Å (Ennaciri et al., Materials Research Bulletin 19, 793, 1984; COD 1542115). The relaxed volume is the same. In the measured cell, the relaxed fractional coordinates put every atom within 0.01 Å of its measured place."], "notes_on_the_results": {"notes": ["Relaxed ZrGeO₄: space group I4_1/a, 12 atoms in the primitive cell, 10.41 Å³ per atom, 6.06 g/cm³", "Neighbours: Zr has 8 O (4 at 2.14 and 4 at 2.27 Å) [ZrO₈ triangular dodecahedron]. Ge has 4 O at 1.77 Å [GeO₄ tetrahedron, angles 104 to 121°]. O has 1 Ge at 1.77 Å and 2 Zr at 2.14 and 2.27 Å. The shortest Zr–Ge distance is 3.44 Å, Zr–Zr 3.59 Å and Ge–Ge 3.59 Å.", "Formation energy: −2.875 eV per atom, from ω-Zr (space group P6/mmm, lower in r²SCAN+rVV10 than its usual form), Ge (space group Fd-3m) and O₂ molecules.", "Magnetism: no moments survive from a start with parallel spins.", "Band gap (r²SCAN+rVV10): 4.62 eV, indirect, from Γ to a point near k = (0.55, 0.13, 0.02). The least direct gap is 4.74 eV, at a point near k = (0.58, 0.1, 0.04). Here k is in the reciprocal axes of the conventional cell."]}, "run_times": {"this_calculation": ["r²SCAN+rVV10 single point, 2 runs (12 atoms): 10 s (75 k-points, spin-polarised) and 10 s (288 k-points) on 4 vCPUs (Intel Xeon).", "r²SCAN+rVV10 relaxation (12 atoms, 75 k-points, 5 steps): 5 s on 4 vCPUs (Intel Xeon 6975P-C).", "r²SCAN+rVV10 single point with band energies, 3 runs (12 atoms, 75 k-points): from 5 s (bands at 19 k-points) to 7 s (bands at 81 k-points) on 4 vCPUs, summing to 17 s.", "Together these used 2.8 vCPU-minutes."]}}